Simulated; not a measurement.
{"what": "the Si 2p XPS line at a defect", "defect": "a vacancy of Si", "place": "8.6 Å into the Si from interface 1, Si(110) under SiO₂", "stack": "SiO₂ on Si(110)", "series": ["XPS lines: the Si vacancy in a stack of SiO₂ on Si(110), by its depth at interface 1, Si(110) under SiO₂"], "model": "The clean cell has 231 atoms and is 10.9 × 11.5 Å in the plane. It repeats 19 Å of Si and 12 Å of amorphous SiO₂, with no vacuum. In the plane the Si has r²SCAN's lattice constant (a = 5.444 Å). The film is one small, fully bonded network of about 2.3 g/cm³, which stands in for the glass. The channel's atoms with one, two and three bonds to O number 10, 1 and 0 at interface 1, and 10, 0 and 0 at interface 2. The cell is one of 48 networks that were annealed by switching bonds under a model of springs, with six H atoms on chosen sorts of site. The learned potential PET-MAD relaxed the lowest, and r²SCAN chose among eight for a low energy, a clean gap, a small field in the channel and a usual density. The cell was aged until 47 anneals and pushes with PET-MAD proposed nothing that r²SCAN put 0.01 eV lower. r²SCAN then relaxed its atoms and its period. A real interface has many local structures, and this is only one.", "method": "XPS binding energies by ΔSCF in VASP 6.6.1, with plane waves to 420 eV and PAW potentials, in the screened hybrid HSE06, the meta-GGA r²SCAN and the GGA PBEsol, each self-consistent. A binding energy is the total energy with one core electron taken from one atom, less the ground state's, with the atoms held. The valence electrons relax about the hole. The hole is spherical and has no spin, and the other core electrons are frozen, so there are no multiplets, spin–orbit splittings, satellites or widths. The structures were relaxed beforehand in our DFT code's HSE06. The runs have the one k-point (¼, ¼, ¼). The electron leaves the cell, and the hole's periodic images are removed by this study's own solution of Komsa and Pasquarello's model, with the layers' calculated optical permittivities. That leaves a lone hole at its nearest interface, with the thick layer on each side going on for ever, and with any layer of under 8.5 Å between them as it is. No layer has free carriers. The defect has the lowest form that a search found near its site, from starts that were built by rule or proposed by learned potentials. It's named as it was built, and its bonds show what it became. Only a few of the added and near atoms have a hole. Most near ones were picked for a bond to an added atom or for the largest change of their potential in our DFT code, so they aren't typical. Each charge has the spin that a search for lower electronic states found in our DFT code, and keeps it with the hole. Of the charges that stayed at the defect, those given are up to three that HSE06 has lowest as the Fermi level crosses the gap of Si, with the one at its top, and the neutral one of a bare O vacancy. None under −4 was tried, and those over +4 only for some impurities and added protons. The defect's own images are removed by that model too, with static permittivities, and its cell is lined up with the clean stack at the far atoms. The PAW files are H, O and Si_GW. VASP's warning from BRMIX comes once, as a charged cell's run starts from neutral atoms' densities, and is harmless there. Where mixing didn't settle, a run went on by direct minimisation, and any error from FEXCP is that first try's.", "known_errors": "Against measurements, this study's HSE06 values (r²SCAN's at metals) were off on average by 0.32 eV (28.4%) in 55 shifts of atoms at interfaces or defects (with the right sign in 50 of the 51 of 0.3 eV or more), 0.33 eV (12.1%) in 16 shifts between layers (with the right sign in 16 of the 16 of 0.3 eV or more) and 0.42 eV (42% of a typical shift of 1 eV) in 38 lines counted from another element's or from a metal's Fermi level. Our marks are 25% with nine right signs in ten for each of the first two groups, and 0.5 eV for the third. By those, the first misses. Without GeO₂'s values, whose miss led us to change Ge's PAW file, the first group was 0.29 eV (26.6%) off, and the first misses. 49 more measured values have no calculated one. A measured peak's assignment to a bonding is itself often inferred, and some were measured on another shell, as Ga's and Ge's 3d. Of the shifts in the first two groups, Si's 36 were 0.20 eV (10.8%) off. As a test of the frozen core, HSE06's shifts between gas molecules were set against all-electron ΔSCF in PySCF: Si 2p was, on average over 5 shifts, 0.26 eV (12%) too large. In r²SCAN, a cell of twice the area moved six shifts in three clean stacks by up to 0.04 eV (4% of a shift of 1 eV), and a 4 × 4 mesh of k-points by up to 0.01. A shift between two layers includes this model's interface dipole. Its error can only be judged from the band offsets, which have the functional's own error too. In our DFT code's HSE06 its barrier for holes from Si into amorphous SiO₂, as a mean over its interfaces, is 0.91 eV (20%) under the median of 4 laboratories' measurements. Over this study's defects the size checks average 0.02, 0.03 and 0.07 eV at charges 0, ±1 and ±2 (about 9, 3 and 6% of the initial-state changes), though far-reaching forms have none. At ±3 and ±4, where few have one, the correction for the defect's images averages 0.4 eV (25%). No higher charge has one, so those are the least sure. ", "notes": ["The Fermi levels given are this cell's. With the changes of HSE06's energies in a cell of twice the area, another charge is the lowest over 11% of the gap.", "An unpaired electron splits the lines of the atoms that it lies on, and the values are of the mean."], "conventions": "A shift is positive where the binding energy is higher, and counts from a layer's mean line in the clean stack: Si 2p from that of the Si. A mean line is that of the layer's regular inner atoms, with their mean initial state and the mean screening of up to three of them. A shift's initial-state part is that of the core's Kohn–Sham level in the ground state, and its final-state part is the rest, which comes from how the hole is screened. Each binding energy is calculated as a difference from the same line in a gas, and put on an absolute scale by the measured Si 2p at 107.3 eV in SiH₄ (as given in Ozaki, arXiv:1607.05544, 2016). A shift uses no measured value. The valence edge of Si is its bulk's, at the layer's middle in the clean stack, in each functional's own bands, and a crystal's includes spin–orbit coupling. Its distance from this cell's last filled level is our DFT code's, with r²SCAN's for PBEsol. A measurement from the Fermi level is higher by that level's height over the edge. An IAO charge is an atom's charge in our DFT code's intrinsic atomic orbitals, in HSE06, without the hole. Atoms keep their numbers in the clean stack. A depth counts from the plane that divides two layers, which an interface's own atoms can lie on either side of. Both interfaces are Si(110) under SiO₂. Added atoms follow the last. A change is an atom's binding energy with the defect, less its own in the clean stack. Places in Å count from the defect's centre, with z across the layers. A size check is what a cell of twice the area, relaxed again, would add to a line's initial-state part, going by the potential at that atom in our DFT code's HSE06. The values don't include it.", "mean_lines_of_the_clean_stack": [{"line": "Si 2p", "layer": "Si", "inner_atoms": 72, "of_which_a_hole_counts_in_the_mean": 1, "shift_eV": "the zero", "Si 2p binding energy from the valence edge of Si, eV": {"HSE06": 99.14, "r²SCAN": 99.28, "PBEsol": 99.59}, "standard_deviation_of_their_initial_state_shifts_in_PBEsol_eV": 0.04, "slope_of_the_layer's_initial_state_shifts_along_z_in_PBEsol_eV_per_nm": 0.02, "part of the line that is screening by the other layers, in the continuum model, eV": 0.02}, {"line": "Si 2p", "layer": "amorphous SiO₂", "inner_atoms": 17, "of_which_a_hole_counts_in_the_mean": 3, "shift_eV": {"HSE06": 3.9, "r²SCAN": 4.02, "PBEsol": 3.65}, "Si 2p binding energy from the valence edge of Si, eV": {"HSE06": 103.04, "r²SCAN": 103.3, "PBEsol": 103.24}, "standard_deviation_of_their_initial_state_shifts_in_PBEsol_eV": 0.13, "slope_of_the_layer's_initial_state_shifts_along_z_in_PBEsol_eV_per_nm": 0.04, "part of the line that is screening by the other layers, in the continuum model, eV": -0.26}], "the_same_atoms_in_the_clean_stack": [{"atom": "Si71", "place": "8.6 Å into the Si from interface 1", "bonds_angstrom": {"Si69": 2.357, "Si79": 2.357, "Si49": 2.357, "Si64": 2.359}, "iao_charge": 0.0, "Si 2p shift, eV": {"HSE06": 0.01, "r²SCAN": 0.01, "PBEsol": 0.01}, "parts_of_PBEsol's_shift_eV": {"initial_state": 0.01, "final_state": 0.0}}, {"atom": "Si41", "place": "6.4 Å into the Si from interface 2", "bonds_angstrom": {"Si43": 2.351, "Si37": 2.355, "Si32": 2.362, "Si53": 2.364}, "iao_charge": 0.0, "Si 2p shift, eV": {"HSE06": 0.01, "r²SCAN": 0.01, "PBEsol": 0.0}, "parts_of_PBEsol's_shift_eV": {"initial_state": 0.0, "final_state": 0.0}}], "with_the_defect": [{"charge": "0", "net_spin_moment_mu_B": 0, "Fermi levels at which our DFT code's HSE06 has it lowest of the charges that stayed at the defect, in eV over the valence edge of Si where that layer comes nearest, in a gap of 1.13 eV": [0.08, 0.76], "place": "8.6 Å into the Si from interface 1", "atoms_with_a_hole": [{"atom": "Si71", "which": "2.1 Å from the defect's centre", "place": "8.9 Å into the Si from interface 1", "bonds_angstrom": {"Si49": 2.36, "Si69": 2.364, "Si79": 2.512}, "bond_angles_degrees": [99, 100, 108], "iao_charge": -0.02, "Si 2p shift, eV": {"HSE06": 0.12, "r²SCAN": 0.04, "PBEsol": 0.04}, "parts_of_PBEsol's_shift_eV": {"initial_state": 0.49, "final_state": -0.45}, "change_eV": {"HSE06": 0.11, "r²SCAN": 0.02, "PBEsol": 0.03}, "parts_of_PBEsol's_change_eV": {"initial_state": 0.48, "final_state": -0.45}, "size_check_eV": 0.0}, {"atom": "Si41", "which": "3.8 Å from the defect's centre", "place": "6.5 Å into the Si from interface 2", "bonds_angstrom": {"Si37": 2.339, "Si43": 2.347, "Si53": 2.369, "Si32": 2.371}, "iao_charge": 0.0, "Si 2p shift, eV": {"HSE06": -0.09, "r²SCAN": -0.1, "PBEsol": -0.09}, "parts_of_PBEsol's_shift_eV": {"initial_state": -0.04, "final_state": -0.05}, "change_eV": {"HSE06": -0.1, "r²SCAN": -0.1, "PBEsol": -0.1}, "parts_of_PBEsol's_change_eV": {"initial_state": -0.05, "final_state": -0.05}, "size_check_eV": -0.01}], "near_atoms_angstrom": {"Si53": [-1.06, 0.34, -1.71], "Si80": [-1.06, -0.33, 1.72], "Si71": [1.03, 1.77, -0.29], "Si61": [1.04, -1.77, 0.3], "Si54": [-2.53, -1.69, -1.73], "Si52": [2.53, -1.77, -1.7], "Si79": [2.51, 1.78, 1.74], "Si82": [-2.53, 1.7, 1.83], "Si89": [0.03, -0.12, 3.8], "Si41": [0.02, 0.13, -3.81], "Si50": [-2.69, 2.04, -1.85], "Si70": [-0.02, -3.86, 0.09], "Si69": [-0.03, 3.87, -0.05], "Si73": [2.66, -1.98, 2.0], "Si49": [2.69, 1.99, -1.96], "Si74": [-2.68, -2.03, 1.97], "Si43": [1.33, -1.82, -3.74]}, "PBEsol's initial-state changes of the near atoms' lines, with no hole, eV": {"Si53 2p": 0.58, "Si80 2p": 0.41, "Si71 2p": 0.48, "Si61 2p": 0.43, "Si54 2p": 0.27, "Si52 2p": 0.26, "Si79 2p": 0.29, "Si82 2p": 0.25, "Si89 2p": -0.06, "Si41 2p": -0.05, "Si50 2p": -0.04, "Si70 2p": -0.08, "Si69 2p": -0.08, "Si73 2p": -0.05, "Si49 2p": -0.07, "Si74 2p": -0.09, "Si43 2p": -0.01}}, {"charge": "−1", "net_spin_moment_mu_B": 1, "hirshfeld_spins_in_dft's_HSE06": {"Si53": 0.27, "Si71": 0.19}, "Fermi levels at which our DFT code's HSE06 has it lowest of the charges that stayed at the defect, in eV over the valence edge of Si where that layer comes nearest, in a gap of 1.13 eV": [0.76, 0.91], "place": "8.6 Å into the Si from interface 1", "atoms_with_a_hole": [{"atom": "Si71", "which": "2.1 Å from the defect's centre", "place": "8.7 Å into the Si from interface 1", "bonds_angstrom": {"Si49": 2.354, "Si69": 2.359, "Si79": 2.41}, "bond_angles_degrees": [101, 103, 104], "iao_charge": -0.18, "Si 2p shift, eV": {"HSE06": -1.0, "r²SCAN": -0.99, "PBEsol": -0.81}, "parts_of_PBEsol's_shift_eV": {"initial_state": -0.41, "final_state": -0.4}, "change_eV": {"HSE06": -1.01, "r²SCAN": -1.0, "PBEsol": -0.83}, "parts_of_PBEsol's_change_eV": {"initial_state": -0.42, "final_state": -0.41}, "size_check_eV": 0.03}, {"atom": "Si41", "which": "3.8 Å from the defect's centre", "place": "6.5 Å into the Si from interface 2", "bonds_angstrom": {"Si43": 2.344, "Si37": 2.352, "Si53": 2.356, "Si32": 2.364}, "iao_charge": 0.01, "Si 2p shift, eV": {"HSE06": -0.45, "r²SCAN": -0.43, "PBEsol": -0.38}, "parts_of_PBEsol's_shift_eV": {"initial_state": -0.34, "final_state": -0.04}, "change_eV": {"HSE06": -0.45, "r²SCAN": -0.44, "PBEsol": -0.39}, "parts_of_PBEsol's_change_eV": {"initial_state": -0.35, "final_state": -0.04}, "size_check_eV": -0.01}], "near_atoms_angstrom": {"Si80": [-0.98, -0.31, 1.64], "Si61": [1.0, -1.69, 0.3], "Si71": [1.16, 1.78, -0.1], "Si53": [-1.22, 0.14, -1.76], "Si52": [2.5, -1.75, -1.7], "Si82": [-2.49, 1.71, 1.8], "Si54": [-2.65, -1.79, -1.82], "Si79": [2.63, 1.89, 1.8], "Si89": [0.06, -0.09, 3.76], "Si41": [-0.04, 0.08, -3.8], "Si70": [-0.01, -3.82, 0.08], "Si50": [-2.71, 1.96, -1.87], "Si74": [-2.64, -1.99, 1.93], "Si49": [2.68, 2.0, -1.88], "Si73": [2.67, -1.93, 1.98], "Si69": [0.03, 3.86, -0.03], "Si43": [1.3, -1.84, -3.74]}, "PBEsol's initial-state changes of the near atoms' lines, with no hole, eV": {"Si80 2p": 0.24, "Si61 2p": 0.22, "Si71 2p": -0.42, "Si53 2p": -0.32, "Si52 2p": 0.05, "Si82 2p": 0.03, "Si54 2p": -0.23, "Si79 2p": -0.24, "Si89 2p": -0.29, "Si41 2p": -0.35, "Si70 2p": -0.31, "Si50 2p": -0.35, "Si74 2p": -0.3, "Si49 2p": -0.36, "Si73 2p": -0.27, "Si69 2p": -0.36, "Si43 2p": -0.25}}, {"charge": "−2", "net_spin_moment_mu_B": 0, "Fermi levels at which our DFT code's HSE06 has it lowest of the charges that stayed at the defect, in eV over the valence edge of Si where that layer comes nearest, in a gap of 1.13 eV": [0.91, 1.13], "place": "8.6 Å into the Si from interface 1", "new_bonds_angstrom": {"Si53–Si80": 2.59}, "broken_bonds_angstrom": {"Si41–Si53": 2.73}, "atoms_with_a_hole": [{"atom": "Si71", "which": "2.1 Å from the defect's centre", "place": "8.8 Å into the Si from interface 1", "bonds_angstrom": {"Si69": 2.355, "Si49": 2.365, "Si79": 2.422}, "bond_angles_degrees": [100, 101, 108], "iao_charge": -0.11, "Si 2p shift, eV": {"HSE06": -0.96, "r²SCAN": -0.96, "PBEsol": -0.81}, "parts_of_PBEsol's_shift_eV": {"initial_state": -0.63, "final_state": -0.18}, "change_eV": {"HSE06": -0.97, "r²SCAN": -0.97, "PBEsol": -0.83}, "parts_of_PBEsol's_change_eV": {"initial_state": -0.64, "final_state": -0.19}, "size_check_eV": 0.04}, {"atom": "Si41", "which": "3.5 Å from the defect's centre", "place": "6.8 Å into the Si from interface 2", "bonds_angstrom": {"Si43": 2.351, "Si37": 2.353, "Si32": 2.417}, "bond_angles_degrees": [100, 101, 107], "iao_charge": -0.15, "Si 2p shift, eV": {"HSE06": -1.08, "r²SCAN": -1.06, "PBEsol": -0.92}, "parts_of_PBEsol's_shift_eV": {"initial_state": -0.76, "final_state": -0.16}, "change_eV": {"HSE06": -1.09, "r²SCAN": -1.07, "PBEsol": -0.92}, "parts_of_PBEsol's_change_eV": {"initial_state": -0.76, "final_state": -0.16}, "size_check_eV": 0.04}], "near_atoms_angstrom": {"Si53": [-0.72, 0.01, -0.89], "Si61": [1.1, -1.77, -0.17], "Si71": [1.11, 1.78, -0.18], "Si80": [-1.42, 0.0, 1.6], "Si50": [-2.48, 1.78, -1.65], "Si54": [-2.49, -1.76, -1.67], "Si41": [0.02, 0.01, -3.52], "Si89": [-0.09, 0.0, 3.6], "Si73": [2.55, -1.87, 1.79], "Si79": [2.56, 1.89, 1.77], "Si52": [2.72, -1.92, -1.89], "Si70": [0.01, -3.84, 0.01], "Si49": [2.72, 1.95, -1.91], "Si69": [0.01, 3.86, -0.02], "Si74": [-2.76, -1.91, 1.95], "Si82": [-2.76, 1.91, 1.96], "Si77": [3.97, 0.01, 1.89]}, "PBEsol's initial-state changes of the near atoms' lines, with no hole, eV": {"Si53 2p": 0.37, "Si61 2p": -0.53, "Si71 2p": -0.64, "Si80 2p": -0.63, "Si50 2p": -0.49, "Si54 2p": -0.6, "Si41 2p": -0.76, "Si89 2p": -0.37, "Si73 2p": -0.31, "Si79 2p": -0.35, "Si52 2p": -0.59, "Si70 2p": -0.6, "Si49 2p": -0.61, "Si69 2p": -0.61, "Si74 2p": -0.62, "Si82 2p": -0.6, "Si77 2p": -0.44}}], "agreement_of_the_functionals_on_the_changes": {"margin": 0.1, "all methods": {"on_each_atom's_sign": {"agree": 4, "disagree": 0, "too_close_to_tell": 2}, "on_each_pair's_order": {"agree": 12, "disagree": 0, "too_close_to_tell": 3}}, "r²SCAN against HSE06": {"on_each_atom's_sign": {"agree": 4, "disagree": 0, "too_close_to_tell": 2}, "on_each_pair's_order": {"agree": 12, "disagree": 0, "too_close_to_tell": 3}, "mean_difference": -0.00833, "mean_absolute_difference_as_percent_of_the_mean_size": 3.5, "mean_absolute_difference_in_changes_between_atoms_as_percent_of_their_mean_size": 6.4}, "PBEsol against HSE06": {"on_each_atom's_sign": {"agree": 4, "disagree": 0, "too_close_to_tell": 2}, "on_each_pair's_order": {"agree": 12, "disagree": 0, "too_close_to_tell": 3}, "mean_difference": 0.0783, "mean_absolute_difference_as_percent_of_the_mean_size": 16.9, "mean_absolute_difference_in_changes_between_atoms_as_percent_of_their_mean_size": 20.4}}, "median minutes for one hole on 32 CPUs, with each functional starting from the last one's orbitals": {"PBEsol": 3.2, "r²SCAN": 4.2, "HSE06": 13.5}, "run_times": ["single points of the ground state in VASP, in PBEsol, then r²SCAN, then HSE06, 4 runs (230 to 231 atoms): 1,434 to 3,329 s each on 32 vCPUs (AMD EPYC, Intel Xeon).", "single points with a core hole in VASP, in PBEsol, then r²SCAN, then HSE06, 12 runs (230 to 231 atoms): 803 to 2,320 s each on 32 vCPUs (AMD EPYC, Intel Xeon).", "single points with a core hole in VASP, in PBEsol, then r²SCAN (230 atoms): 954 s on 32 vCPUs (Intel Xeon)."]}